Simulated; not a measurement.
{"formula": "MoSe2", "space_group": "P6_3/mmc", "property": "surface energy and band edges", "of": {"face": "(0 0 0 1)", "termination": "Se, with Mo at 1.66 Å beneath it as cut"}, "method": {"name": "r²SCAN+rVV10 on a slab, with HSE06 for the band edges that are marked so", "program": "dft", "known_error": "In our tests on ten faces, ionisation energies were on average 0.4 eV off in HSE06 and 0.8 in r²SCAN, and up to 1.1 and 1.7 too low (MgO), and seven faces' affinities 0.3 and 0.4 eV off on average, and up to 0.9 and 1.2; the surface energy is untested."}, "notes": ["Layers, chains or molecules can stay where the learned potential left them, with forces under the limit, so the outer atoms' moves are unsure.", "The cut breaks no bond between nearest neighbours.", "The slab is bare and stoichiometric. A learned potential (PET-OMat) chose its cut and starting positions, from which r²SCAN+rVV10 relaxed it, with its middle held. A reconstruction may have been missed.", "The remaining notes are on the crystal's structure and ground state.", "A real form can lie above another if it is made at high pressure or temperature. DFT can also misrank two forms, as r²SCAN puts rutile above anatase, and hcp Co above bcc."], "caution": "The crystal's structure or ground state is in some doubt; see the notes after the results.", "structure": {"cell": {"a": 3.309, "c": 13.224}, "sites": [["Mo", "2b", 0, 0, 0.25], ["Se", "4f", "1/3", "2/3", 0.1248]], "relaxed_in": "r²SCAN+rVV10", "starting_structure": "a calculated one from the Materials Project", "slab": {"atoms": 12, "thickness_A": 26.4, "surface_cell": {"a": 3.31, "b": 3.31, "gamma": 120.0}}}, "values": {"surface_energy_J_per_m2": 0.18, "cleavage_energy_meV_per_A2": 22.4, "ionisation_energy_eV": 5.21, "electron_affinity_eV": 4.15, "ionisation_energy_hse06_eV": 5.38, "electron_affinity_hse06_eV": 3.91, "gap_at_face_eV": 1.06, "tensile_surface_stress_averaged_over_directions_N_per_m": 0.1, "outer_atoms_move_out_from_slab_middle_A": {"Se": 0.0}}, "ground_state": {"method": "r²SCAN+rVV10", "program": "dft", "energy_above_hull_meV_per_atom": 6, "magnetic_order": "none"}, "notes_on_the_results": {"notes": ["The remaining notes are on the crystal's structure and ground state.", "The crystal lies 6 meV per atom above another structure of this formula, one from the Materials Project in space group R3m.", "At its size, the gap in r²SCAN+rVV10 is typically 20 to 40% too narrow, by our tests, and can be under half the real one."]}, "run_times": {"this_property": ["The learned potential PET-OMat, first guess at the structure, which DFT may not use (6 atoms): 11 s on 4 vCPUs (AMD EPYC).", "The learned potential PET-OMat, screening and relaxations of candidate slabs (at most 128 atoms, 14 faces): 1.7 min on 16 vCPUs (Intel Xeon).", "r²SCAN+rVV10 relaxation in a fixed cell, 2 runs (25 k-points, cell with vacuum, 2 steps): 6 s (12 atoms) and 8 s (6 atoms) on 4 vCPUs (AMD EPYC).", "r²SCAN+rVV10 single point, 4 runs: from 3 s (6 atoms, 16 k-points, cell with vacuum) to 7 s (6 atoms, 98 k-points) on 4 vCPUs (AMD EPYC), summing to 20 s.", "r²SCAN+rVV10 single point with band energies, 3 runs: from 7 s (6 atoms, 128 k-points, bands at 1 k-point) to 10 s (12 atoms, 49 k-points, bands at 19 k-points, cell with vacuum) on 4 vCPUs (AMD EPYC), summing to 24 s.", "HSE06 single point with band energies (6 atoms, 128 k-points, bands at 3 k-points): 15 s on 16 vCPUs (AMD EPYC).", "HSE06 single point (6 atoms, 16 k-points, cell with vacuum): 9 s on 16 vCPUs (AMD EPYC).", "Together these used 39 vCPU-minutes."]}}